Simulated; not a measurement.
{"formula": "VCoPt6", "space_group": "P4/mmm", "property": "magnetic moments under pressure", "method": {"name": "r²SCAN, from cells of slightly less and more volume with the shape and atoms relaxed, at 0 K", "program": "dft", "known_error": "In our tests of r²SCAN on three strongly magnetic metals, the net moment's fall with pressure was within 12% of the measured one in two of them, but three times too small in YFe₂, and in 29 crystals whose d ln m/d ln V was 1 or more, another meta-GGA found no magnetic order in half, and typically differed by a factor of two in the rest."}, "notes": ["The values leave out spin–orbit coupling.", "The remaining notes are on the crystal's structure and ground state.", "r²SCAN can give a metal moments that are too large, or that the real one lacks, and can choose the wrong order."], "structure": {"cell": {"a": 5.495, "c": 3.866}, "sites": [["V", "1a", 0, 0, 0], ["Co", "1c", 0.5, 0.5, 0], ["Pt", "2f", 0, 0.5, 0], ["Pt", "4k", 0.2477, 0.2477, 0.5]], "relaxed_in": "r²SCAN", "starting_structure": "a calculated one from the Alexandria database"}, "values": {"log_moment_slope_with_log_volume": 1.2, "hydrostatic_bulk_modulus_GPa": 250}, "ground_state": {"method": "r²SCAN", "program": "dft", "energy_above_hull_meV_per_atom": 0, "magnetic_order": "antiferromagnetic"}, "notes_on_the_results": {"notes": ["With 2% less and more volume (steps of 0.02 in ln V), and the shape and atoms relaxed, in the same magnetic order, the pressure changes by +5.27 and −4.73 GPa, which is a bulk modulus of 250 GPa. Each 1% of volume changes a by 0.34% and c by 0.31%.", "The integral of the spin density's size, which is 0.53 μB per atom, changes by −2.40% when squeezed and by +2.41% when stretched, so d ln m/d ln V is 1.20."]}, "run_times": {"this_property": ["r²SCAN relaxation in a fixed cell, 5 runs (32 atoms, 200 k-points, spin-polarised): from 39 s (2 steps) to 3.8 min (3 steps) on 16 vCPUs, summing to 8.1 min."]}}